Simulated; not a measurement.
{"formula": "In3GaN4", "space_group": "Cm", "property": "point defect", "of": {"defect": "In on Ga's site"}, "method": {"name": "HSE06 supercell at one k-point, with the atoms relaxed from where r²SCAN left them after a search in PBEsol, and corrected for its size, with r²SCAN's changes of energy in a larger supercell of 144 atoms", "program": "VASP 6.6.1, with our DFT code for the band gap and the permittivities, and pydefect 0.10.1 for the correction", "known_error": "This sort of defect wasn't checked systematically, but donors' levels deeper than 0.1 eV were 0.3 eV from measured ones on average, and anion vacancies' 0.5 eV; those tests had no larger supercell and no relaxation in the hybrid."}, "notes": ["Charges from +2 to −2 were calculated, in a supercell of 72 atoms whose images lie 10.3 Å apart. There, at one mean-value k-point, away from Γ, VASP relaxed 23 defect structures with PBEsol, and then, with r²SCAN, the best at each charge that the defect held. A relaxation stops, often at its first step in the second functional, once it is predicted to gain under 4 meV more in the first or 8 meV in the second, and that gain is counted. One that runs out of steps may have up to 50 meV left. The size correction (after Kumagai and Oba) uses a static permittivity of 11.9 to 13.2 by axis, from our DFT code's perturbation theory with r²SCAN. That functional gives this crystal a direct gap of only 0.33 eV, so the permittivity is a rough one, from a coarse k-mesh that avoids the points of high symmetry.", "An electron that might trap itself beside it wasn't sought. Only the nearest neighbours are listed, so longer bonds may be left out."], "caution": "The crystal's structure or ground state is in some doubt; see the notes after the results.", "structure": {"cell": {"a": 12.681, "b": 3.449, "c": 5.992, "beta": 117.93}, "sites": [["In", "2a", 0, 0, 0], ["In", "2a", 0.2441, 0, 0.9068], ["In", "2a", 0.4888, 0, 0.4893], ["Ga", "2a", 0.7457, 0, 0.4176], ["N", "2a", 0.1947, 0, 0.2137], ["N", "2a", 0.4337, 0, 0.0975], ["N", "2a", 0.6827, 0, 0.6624], ["N", "2a", 0.9213, 0, 0.5933]], "relaxed_in": "r²SCAN", "starting_structure": "an ordered model of a disordered alloy, made by putting other elements into a structure from the Materials Project or the Crystallography Open Database and relaxing it with the learned potential PET-OMat"}, "values": {"host_band_gap_eV": 1.02, "stable_charges": [0], "transition_levels": []}, "ground_state": {"method": "r²SCAN", "program": "our DFT code", "energy_above_hull_meV_per_atom": 47, "magnetic_order": "none"}, "notes_on_the_results": {"notes": ["VASP then relaxed the perfect cell and three of the defect's structures in HSE06, on the same lattice. The perfect cell's atoms moved by up to 0.01 Å, which gained 0.01 eV, and the defect's structures were given the same moves beforehand. The valence-band top is the perfect cell's highest level, moved by r²SCAN's step from its k-point to the true top. The gap of 1.02 eV is HSE06's by our DFT code on r²SCAN's structure, plus the 0.01 eV by which relaxing widened it at the cell's k-point.", "With r²SCAN, VASP also relaxed the states that are stable or nearly so in a larger supercell, of 144 atoms whose images lie 13.2 Å apart, and corrected them likewise. That changed their energies by −0.03 eV at 0. HSE06 wasn't run in that cell, and its energies at those charges are given the same changes.", "The defect is neutral at every Fermi level, with no level found in the gap. No positive state was found to be stable in the gap. No negative state was found to be stable in the gap.", "Counting from the valence-band top, the study from r²SCAN's energies, in HSE06's gap of 1.01 eV on r²SCAN's structure, has no level in the gap.", "At a charge of 0, it has 4 N at 2.15 to 2.19 Å, where Ga had 4 N at 1.97 to 2.04 Å.", "The defect's own relaxation in HSE06 gained 0.06 eV at +2, 0.08 eV at +1 and 0.01 eV at 0.", "The remaining notes are on the crystal's structure and ground state.", "Another structure of this formula, one from the Materials Project in space group P6_3mc, lies 26 meV per atom below the crystal.", "In r²SCAN, a gap as narrow as this crystal's is often half the real one, or less."]}, "run_times": {"this_property": ["Our DFT code, r²SCAN single point (8 atoms, 80 k-points): 6 s on 4 vCPUs (Intel Xeon 6975P-C).", "Our DFT code, HSE06 single point with band energies (8 atoms, 135 k-points, bands at 1 k-point): 65 s on 16 vCPUs (AMD EPYC).", "Our DFT code, r²SCAN single point with band energies (8 atoms, 225 k-points, bands at 4 k-points): 16 s on 4 vCPUs (Intel Xeon).", "Our DFT code, r²SCAN DFPT permittivity and Born charges with their ground state (8 atoms, 80 k-points): 64 s on 16 vCPUs (AMD EPYC).", "Our DFT code, r²SCAN DFPT Γ-point phonons with their ground state (8 atoms, 80 k-points): 5.4 min on 16 vCPUs (AMD EPYC).", "pydefect, finite-size charge corrections, 25 runs: 2 to 3 s each on 4 vCPUs, summing to 52 s.", "Its runs, timed or not, include those on the perfect crystal, and the semilocal search for the defect's structures."]}}